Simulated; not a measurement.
{"formula": "TiCrP", "space_group": "Pnma", "property": "magnetic ground state among collinear orders", "method": {"name": "r²SCAN", "program": "dft", "known_error": "On metals of V to Ni other than oxides and halides in our tests, it told rightly whether a magnet has a net moment or is an antiferromagnet in 82 of 96, made strong magnets' net moments 14% too large on average, and gave moments to 13 of 22 that have no magnetic order. Its competing phases and elements may have used any of our builds. Put on one zero, their energies agreed within 0.13 meV per atom in nine of ten, but about one magnetic run in fifty ended in another state."}, "notes": ["The moments are spins alone, and a site's is that within a sphere whose radius is about 0.4 of its atom's shortest bond.", "Plain r²SCAN's moments in the antiferromagnetic metals that we tested were about right where the measured ones are large, but 1 to 2 μB too high where those are about 2 μB or less. Plain r²SCAN also gives moments, small or large, to many metals that have no magnetic order."], "caution": "Some of these results are doubtful; see the notes after them.", "values": {"magnetic_order": "antiferromagnetic", "kind_of_order_is_decided_in_this_method": true, "net_moment_μB_per_formula_unit": 0.0, "site_moments_μB": {"Ti": [0.24, -0.24], "Cr": [2.11, -2.11]}, "list_of_orders": [{"order": "the ground state's order (spins opposed in all of the Cr–Cr pairs at 2.58 Å and none at 4.19 Å)", "energy_meV_per_magnetic_atom": -165}, {"order": "spins opposed in all of the Cr–Cr pairs at 2.58 Å and half at 4.19 Å", "energy_meV_per_magnetic_atom": -97}, {"order": "spins opposed in all of the Cr–Cr pairs at 2.58 Å and all at 4.19 Å", "energy_meV_per_magnetic_atom": -60}, {"order": "parallel spins (1.3 μB on Cr)", "energy_meV_per_magnetic_atom": 0}]}, "structure": {"cell": {"a": 6.114, "b": 3.569, "c": 7.34}, "sites": [["Ti", "4c", 0.034, 0.25, 0.1725], ["Cr", "4c", 0.1369, 0.25, 0.5547], ["P", "4c", 0.2575, 0.25, 0.862]], "relaxed_in": "r²SCAN", "starting_structure": "a calculated one from the Open Quantum Materials Database"}, "ground_state": {"method": "r²SCAN", "program": "dft", "energy_above_hull_meV_per_atom": 0}, "notes_on_the_results": {"notes": ["By their coarse meshes of k-points, the list's energies can be several meV off.", "Spins are opposed in all of the Cr–Cr pairs at 2.58 Å and in none at 3.57 Å. The spins form alternating (010) layers, 1.8 Å apart.", "This is the lowest state found from 28 collinear starts. The list's distances and energies, per Cr, are from rougher runs with fewer k-points, on one structure close to the final one. With the two compared states relaxed and with the full k-points, this state lies 117 meV per Cr below parallel spins. The list leaves out further states, from +15.2 up."]}}